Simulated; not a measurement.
{"formula": "ScTi2Zn9", "space_group": "R-3m", "property": "orbital make-up of the electronic states", "method": {"name": "r²SCAN, with Löwdin's projections of the states", "program": "our DFT code", "known_error": "In our tests on 61 crystals, our DFT code and VASP agreed within 0.05 eV on a centre and 1 point on a share nine times in ten, but another choice of orbitals often changes a share by 10 to 60% of itself, and typically moves a centre by 0.1 eV, or by 0.3 for an early metal's d and 0.7 for a metal's p."}, "notes": ["Our DFT code projects the states on free atoms' orbitals, made orthogonal by Löwdin's method, and our own script averages over energy, so counts and shares are approximate.", "A shell's centre is the mean energy of the middle 80% of its filled states, over all its element's atoms, and its marks are the means around their 10% and 90% points. Its count includes its share of the bonds, so a formally empty shell has one too.", "In our tests against measurement (in arXiv:1505.05245 and arXiv:2007.11150), r²SCAN put the d states of Zn and Cd 1.6 to 3.2 eV too high.", "Energies are from the Fermi level, and states are counted down to −17 eV. A shell may have gaps between its marks, so its centre is a mean and needn't be a level. Weight in a distant band can pull a mark far out, and the centre too.", "Densities of states are of both spins, and are converged to about 5%, except beside narrow peaks and in dips. Those at the Fermi level are averaged over about 0.1 eV, so beside a steep edge they take in its tail.", "The rest of the states lies in shells that aren't named, such as most elements' outer s, or in no orbital, as between the atoms. Most metals' empty p shells aren't projected on, so their neighbours' counts and shares take in part of that weight.", "The d shell of Sc is wide enough to take in part of the neighbours' states, so its weight in the filled states and at the Fermi level can be too high.", "The remaining notes are on the crystal's structure and ground state.", "r²SCAN can give a metal moments that are too large, or that the real one lacks, and can choose the wrong order."], "structure": {"cell": {"a": 5.06, "c": 24.578}, "sites": [["Sc", "3a", 0, 0, 0], ["Ti", "6c", 0, 0, 0.1473], ["Zn", "3b", 0, 0, 0.5], ["Zn", "6c", 0, 0, 0.3348], ["Zn", "18h", 0.1635, 0.8365, 0.2479]], "relaxed_in": "r²SCAN", "starting_structure": "a calculated one from the Alexandria database"}, "values": {"filled_shells": {"Sc 3d": {"electrons_per_atom": 2.2, "centre_eV": -1.69, "lower_mark_eV": -6.0, "upper_mark_eV": -0.3}, "Ti 3d": {"electrons_per_atom": 3.2, "centre_eV": -1.29, "lower_mark_eV": -4.2, "upper_mark_eV": -0.3}, "Zn 3d": {"electrons_per_atom": 10.0, "centre_eV": -7.7, "lower_mark_eV": -8.4, "upper_mark_eV": -7.1}}, "states_at_the_fermi_level_per_eV_per_atom": 0.33, "mean_states_per_eV_per_atom_in_ranges_from_the_fermi_level": {"−1.5 to 0 eV": 0.54, "−0.3 to 0 eV": 0.36, "0 to 0.3 eV": 0.35, "0 to 1.5 eV": 0.52}, "shares_at_the_fermi_level_percent": {"Ti 3d": 42, "Sc 3d": 18, "Zn 3d": 2, "the rest": 38}, "states_at_the_fermi_level_per_eV_per_atom_of_its_element": {"Sc 3d": 0.72, "Ti 3d": 0.83, "Zn 3d": 0.008}}, "ground_state": {"method": "r²SCAN", "program": "our DFT code", "energy_above_hull_meV_per_atom": 12, "magnetic_order": "ferromagnetic"}, "notes_on_the_results": {"notes": ["Within 1.5 eV of the Fermi level the density of states, per eV and atom and averaged over about 0.1 eV, is highest (0.75) at +1.35 eV. Within 1.5 eV of the Fermi level it is lowest (0.32) at +0.05 eV."]}, "run_times": {"this_property": ["Our DFT code, r²SCAN single point with density of states (12 atoms, 8×8×8 k-mesh, 15×15×15 k-mesh for the density of states, spin-polarised): 75 s on 16 vCPUs (AMD EPYC)."]}}